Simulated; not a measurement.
{"formula": "TaNb11", "space_group": "Immm", "property": "relaxed structure and formation energy", "method": {"name": "r²SCAN", "program": "dft", "known_error": "On alloys and other crystals with few anions or none in our tests, it missed measured formation enthalpies by 0.05 eV per atom and volumes by 1.5% on average. Its competing phases and elements may have used any of our builds. Put on one zero, their energies agreed within 0.13 meV per atom in nine of ten, but about one magnetic run in fifty ended in another state."}, "notes": ["A learned potential took the relaxation's first steps, and DFT finished it. No distortion of lower symmetry was looked for, except any that an order of spins or orbitals brings, so the crystal may be unstable against one.", "The values with spin–orbit coupling rest on a further run, with no atom moved. All the others leave it out.", "The hull is built from a list of measured and predicted phases of these elements, in the same method. Most of those were relaxed by a learned potential and then loosely by DFT, which in a few left the potential's cell as it was.", "In our tests the cohesive energies of 22 transition metals missed by 0.4 eV per atom on average, and a compound carries its elements' errors in proportion.", "The states at the Fermi level are averaged over about 0.1 eV.", "A label such as Nb1 counts that element's sites, in the structure's order.", "The formation energy is relative to bcc Ta and bcc Nb.", "Our list of phases has no other structure of this formula, so none was compared."], "structure": {"cell": {"a": 4.638, "b": 9.409, "c": 9.913}, "sites": [["Ta", "2a", 0, 0, 0], ["Nb", "2d", 0.5, 0, 0.5], ["Nb", "4h", 0, 0.2537, 0.5], ["Nb", "4i", 0, 0, 0.3327], ["Nb", "4j", 0.5, 0, 0.168], ["Nb", "8l", 0, 0.2513, 0.1665]], "relaxed_in": "r²SCAN", "before_relaxation": {"source": "a guess, made by putting other elements into another crystal's structure, and relaxing or resizing it with learned potentials", "space_group": "Immm", "cell": {"a": 4.683, "b": 9.345, "c": 9.999}, "sites": [["Ta", "2a", 0, 0, 0], ["Nb", "2d", 0.5, 0, 0.5], ["Nb", "4h", 0, 0.2532, 0.5], ["Nb", "4i", 0, 0, 0.3322], ["Nb", "4j", 0.5, 0, 0.1671], ["Nb", "8l", 0, 0.2502, 0.1665]]}}, "values": {"formation_energy_eV_per_atom": -0.001, "energy_above_hull_meV_per_atom": 1, "cohesive_energy_eV_per_atom": 6.56, "band_gap_eV": 0.0, "states_at_fermi_level_per_eV_per_atom": 1.34, "unenhanced_sommerfeld_coefficient_mJ_per_K2_per_mol_of_atoms": 3.16, "density_g_per_cm3": 9.23, "volume_Å3_per_atom": 18.03, "magnetic_order": "none", "formation_energy_with_spin_orbit_eV_per_atom": -0.001, "band_gap_with_spin_orbit_eV": 0.0, "states_at_fermi_level_with_spin_orbit_per_eV_per_atom": 1.35, "dimensions_of_bonding": 3, "is_polar": false, "nearest_neighbours_Å": {"Nb–Nb": 2.84, "Ta–Nb": 2.85}, "neighbours": {"Ta": "14 Nb (8 at 2.85 to 2.88 and 6 at 3.28 to 3.30 Å)", "Nb1": "14 Nb (8 at 2.85 to 2.86 and 6 at 3.29 to 3.33 Å)", "Nb2": "12 Nb (8 at 2.85 to 2.91 and 4 at 3.31 to 3.33 Å) and 2 Ta at 3.28 Å", "Nb3": "13 Nb (8 at 2.84 to 2.91 and 5 at 3.29 to 3.32 Å) and 1 Ta at 3.30 Å", "Nb4": "12 Nb (6 at 2.84 to 2.86 and 6 at 3.29 to 3.33 Å) and 2 Ta at 2.85 Å", "Nb5": "13 Nb (7 at 2.85 to 2.88 and 6 at 3.29 to 3.31 Å) and 1 Ta at 2.88 Å"}, "lowest_mixture_of_other_formulas": [{"formula": "TaNb15", "space_group": "Cmmm", "share_of_atoms": 0.833, "formation_energy_eV_per_atom": -0.001, "structure_is_by_analogy": true}, {"formula": "Ta3Nb13", "space_group": "Amm2", "share_of_atoms": 0.167, "formation_energy_eV_per_atom": -0.003, "structure_is_from": "Alexandria"}], "energy_above_that_mixture_meV_per_atom": 1}, "notes_on_the_results": {"notes": ["The relaxed crystal is itself among the listed phases, one built by analogy with a form of TaNb₃Mo₈.", "No lower state came from starting with parallel or opposed spins."]}, "run_times": {"relaxation_and_ground_state": ["The learned potential PET-MAD, first guess at the structure, which DFT may not use (12 atoms): 16 s on 4 vCPUs (AMD EPYC).", "r²SCAN single point, 12 runs (12 atoms): from 9 s (144 k-points, light settings) to 52 s (144 k-points, spin-polarised, light settings) on 4 vCPUs, summing to 6.7 min.", "r²SCAN single point, 2 runs (12 atoms): 10 s (432 k-points) and 27 s (144 k-points, spin-polarised, light settings) on 16 vCPUs.", "r²SCAN relaxation, 2 runs (12 atoms, 6 steps): 13 s (160 k-points) and 39 s (432 k-points) on 16 vCPUs (Intel Xeon).", "r²SCAN single point with band energies (12 atoms, 288 k-points, bands at 204 k-points): 22 s on 16 vCPUs (Intel Xeon).", "r²SCAN single point with density of states (12 atoms, 81 k-points, 648-point k-mesh for the density of states): 11 s on 16 vCPUs (Intel Xeon).", "r²SCAN+SOC single point with density of states (12 atoms, 81 k-points, 648-point k-mesh for the density of states): 40 s on 16 vCPUs (AMD EPYC).", "Together these used 71 vCPU-minutes."]}}